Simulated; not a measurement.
{"formula": "ZnRh2Se4", "space_group": "Fd-3m", "property": "point defect", "of": {"defect": "interstitial Zn"}, "method": {"name": "HSE06 supercell at one k-point, with the atoms held where r²SCAN left them after a search in PBEsol, and corrected for its size", "program": "VASP 6.6.1, with our DFT code for the band gap and the permittivities, and pydefect 0.10.1 for the correction"}, "notes": ["Charges from +2 to 0 were calculated, in a supercell of 56 atoms whose images lie 10.5 Å apart. There, at one mean-value k-point, away from Γ, VASP relaxed seven defect structures with PBEsol, and then, with r²SCAN, the best at each charge that the defect held. A relaxation stops, often at its first step in the second functional, once it is predicted to gain under 4 meV more in the first or 8 meV in the second, and that gain is counted. One that runs out of steps may have up to 50 meV left. The size correction (after Kumagai and Oba) uses a static permittivity of 15.4.", "Each charge's spin was chosen at a k-point that splits degenerate levels, and in PBEsol unless another came close there, so a higher one may be the true one. Only its likeliest places were calculated, so a lower one may have been missed. Only the nearest neighbours are listed, so longer bonds may be left out."], "caution": "Some of these results are doubtful; see the notes after them.", "values": {"host_band_gap_eV": 1.33, "stable_charges": [2, 1, 0], "further_charges_may_be_stable": true, "transition_levels": [{"charges": "+2/+1", "above_valence_band_eV": 0.6, "below_conduction_band_eV": 0.73}, {"charges": "+1/0", "above_valence_band_eV": 0.67, "below_conduction_band_eV": 0.66}]}, "structure": {"origin_choice": 2, "cell": {"a": 10.454}, "sites": [["Zn", "8a", 0.125, 0.125, 0.125], ["Rh", "16d", 0.5, 0.5, 0.5], ["Se", "32e", 0.2623, 0.2623, 0.2623]], "relaxed_in": "r²SCAN", "starting_structure": "a calculated one, made by putting other elements into a structure from the Materials Project or the Crystallography Open Database and relaxing it with the learned potential PET-OMat"}, "ground_state": {"method": "r²SCAN", "program": "our DFT code", "energy_above_hull_meV_per_atom": 5, "magnetic_order": "none"}, "notes_on_the_results": {"notes": ["VASP then ran HSE06 on three of the defect's structures and on the perfect cell, with the atoms held. Those are the states that were stable in r²SCAN or might become so, and the hybrid hasn't tested any other charge. The valence-band top is the perfect cell's highest level, moved by r²SCAN's step from its k-point to the true top, and the gap of 1.3 eV is HSE06's by our DFT code.", "As the Fermi level rises through the gap, the defect's charge goes from +2 to +1, then 0. (+2/+1) lies 0.60 eV above the valence-band top and 0.73 eV below the conduction-band bottom. (+1/0) lies 0.67 eV above the valence-band top and 0.66 eV below the conduction-band bottom. No negative state was found to be stable in the gap.", "Counting from the valence-band top, the study from r²SCAN's energies, in the same gap, has (+2/+1) at 0.67 eV; (+1/0) at 0.68 eV.", "At a charge of +2, it has 4 Se at 2.37 to 2.51 Å, 2 Rh at 2.55 Å and 1 Zn at 2.64 Å. At a charge of +1, with one unpaired electron and 82% of the atoms' spin on three Rh and one Zn, it has 2 Zn at 2.50 Å and 6 Se at 2.68 to 2.76 Å. At a charge of 0, it has 2 Zn at 2.49 Å and 6 Se at 2.68 to 2.76 Å.", "No run was made at a negative charge, since the search stops where PBEsol shows no level of the defect's own for more electrons, so such a state isn't ruled out.", "The charge +1 is stable by only 0.04 eV, which is within this method's error, so it may not be stable at all.", "The remaining notes are on the crystal's structure and ground state.", "At its size, the gap in r²SCAN is typically 20 to 40% too narrow, by our tests, and can be under half the real one."], "on_the_method": {"known_error": "This sort of defect wasn't checked systematically, but donors' levels deeper than 0.1 eV were 0.3 eV from measured ones on average, and anion vacancies' 0.5 eV."}}, "run_times": {"this_property": ["Our DFT code, r²SCAN single point (14 atoms, 3×3×3 k-mesh): 6 s on 4 vCPUs (AMD EPYC).", "Our DFT code, HSE06 single point with band energies (14 atoms, 4×4×4 k-mesh, bands at 3 k-points): 89 s on 16 vCPUs (AMD EPYC).", "Our DFT code, r²SCAN single point with band energies (14 atoms, 4×4×4 k-mesh, bands at 4 k-points): 9 s on 4 vCPUs (Intel Xeon).", "Our DFT code, r²SCAN DFPT Γ-point phonons, permittivity and Born charges with their ground state (14 atoms, 5×5×5 k-mesh, further k-points of its own for the field's response): 72 s on 16 vCPUs (AMD EPYC).", "pydefect, finite-size charge corrections, 9 runs: 2 to 3 s each on 4 vCPUs (AMD EPYC), summing to 20 s.", "Its runs, timed or not, include those on the perfect crystal, and the semilocal search for the defect's structures."]}}